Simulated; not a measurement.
{"formula": "RuIr2Ga3", "space_group": "Cmmm", "property": "plasma frequency and Fermi velocity", "method": {"name": "r²SCAN", "program": "The DFT code and BoltzTraP2 26.3.1", "known_error": "In our tests on 28 metals, its plasma frequencies missed the measured ones by 13% in the median and were mostly too high, most of all in the magnets Fe and FeSn, at 1.7 and 2.6 times the measured."}, "notes": ["BoltzTraP2 interpolated the bands from 516 irreducible k-points. The sums over the Fermi surface are at 300 K, without spin–orbit coupling. The plasma frequency is Drude's, unscreened. All electrons are taken to have one mean free path λ, which isn't calculated. Correlations that make electrons heavier are left out."], "values": {"plasma_frequency_eV": 5.64, "rms_fermi_velocity_1e5_m_per_s": 9.42, "resistivity_times_mean_free_path_1e-16_ohm_m2": 15.3, "lowest_plasma_frequency_eV": 5.32, "highest_plasma_frequency_eV": 5.89, "resistivity_times_mean_free_path_along_best_axis_1e-16_ohm_m2": 14.0, "resistivity_times_mean_free_path_along_worst_axis_1e-16_ohm_m2": 17.1}, "structure": {"cell": {"a": 4.257, "b": 12.779, "c": 6.023}, "sites": [["Ru", "4i", 0, 0.3349, 0], ["Ir", "2a", 0, 0, 0], ["Ir", "2d", 0, 0, 0.5], ["Ir", "4j", 0, 0.3348, 0.5], ["Ga", "4l", 0, 0.5, 0.2454], ["Ga", "8n", 0, 0.1688, 0.2433]], "relaxed_in": "r²SCAN", "starting_structure": "a calculated one from the Alexandria database"}, "ground_state": {"method": "r²SCAN", "program": "dft", "energy_above_hull_meV_per_atom": 4, "magnetic_order": "none"}, "notes_on_the_results": {"notes": ["The plasma frequency is 5.89 eV along a, 5.69 along c and 5.32 along b, with a root mean square of 5.64. On their own k-mesh, these sums have 0.19 states per eV and atom at the Fermi level.", "The resistivity times λ is 14.0 × 10⁻¹⁶ Ω m² along a, 15.1 along c and 17.1 along b, with a harmonic mean of 15.3."]}, "run_times": {"this_property": ["r²SCAN single point with band energies, 5 runs (12 atoms, 270 k-points): from 11 s (bands at 88 k-points) to 20 s (bands at 516 k-points) on 16 vCPUs (AMD EPYC), summing to 82 s.", "BoltzTraP2, band interpolation and Boltzmann transport, 3 runs (12 atoms, 5 bands): from 10 s (88 irreducible k-points) to 12 s (220 irreducible k-points) on 4 vCPUs (AMD EPYC), summing to 33 s.", "Together these used 24 vCPU-minutes."]}}